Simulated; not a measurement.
{"formula": "ScPd2Al4", "space_group": "Pnma", "property": "electric field gradients and quadrupole couplings", "method": {"name": "r²SCAN", "program": "our DFT code", "known_error": "In our tests on 74 crystals, 83 quadrupole couplings of various elements lay typically 10% from the measured ones, and within 25% four times in five, though small ones can be far off."}, "notes": ["The gradients are for atoms at rest. Vzz is the tensor's principal value of largest size. A coupling is the size of eQVzz/h, for the isotope's tabulated quadrupole moment Q (Stone, IAEA, INDC(NDS)-0833, 2021). A site's number counts its element's sites in the structure's order."], "caution": "Some of these results are doubtful; see the notes after them.", "values": {"sites": {"Sc": {"Vzz_1e21_V_per_m2": 2.11, "asymmetry": 0.34, "isotope": "45Sc", "quadrupole_coupling_size_MHz": 11.2, "highest_NQR_line_MHz": 2.37}, "Pd1": {"Vzz_1e21_V_per_m2": -2.64, "asymmetry": 0.78, "isotope": "105Pd", "quadrupole_coupling_size_MHz": 42.2, "highest_NQR_line_MHz": 11.6}, "Pd2": {"Vzz_1e21_V_per_m2": 5.37, "asymmetry": 0.17, "isotope": "105Pd", "quadrupole_coupling_size_MHz": 85.7, "highest_NQR_line_MHz": 25.6}, "Al1": {"Vzz_1e21_V_per_m2": -1.86, "asymmetry": 0.59, "Vzz_axis": "at 28° to its shortest bond (to Pd)", "isotope": "27Al", "quadrupole_coupling_size_MHz": 6.58, "highest_NQR_line_MHz": 1.86}, "Al2": {"Vzz_1e21_V_per_m2": 1.3, "asymmetry": 0.19, "Vzz_axis": "at 36° to its shortest bond (to Pd)", "isotope": "27Al", "quadrupole_coupling_size_MHz": 4.62, "highest_NQR_line_MHz": 1.38}, "Al3": {"Vzz_1e21_V_per_m2": -0.75, "asymmetry": 0.56, "Vzz_axis": "at 75° to its shortest bond (to Pd)", "isotope": "27Al", "quadrupole_coupling_size_MHz": 2.68, "highest_NQR_line_MHz": 0.761}, "Al4": {"Vzz_1e21_V_per_m2": 2.17, "asymmetry": 0.2, "Vzz_axis": "at 86° to its shortest bond (to Pd)", "isotope": "27Al", "quadrupole_coupling_size_MHz": 7.68, "highest_NQR_line_MHz": 2.29}}}, "structure": {"cell": {"a": 16.821, "b": 4.208, "c": 6.552}, "sites": [["Sc", "4c", 0.1414, 0.25, 0.0219], ["Pd", "4c", 0.2154, 0.25, 0.538], ["Pd", "4c", 0.4608, 0.25, 0.743], ["Al", "4c", 0.0681, 0.25, 0.486], ["Al", "4c", 0.3069, 0.25, 0.2398], ["Al", "4c", 0.3133, 0.25, 0.8289], ["Al", "4c", 0.4653, 0.25, 0.3533]], "relaxed_in": "r²SCAN", "starting_structure": "a guess, made by putting other elements into a known structure and scaling its cell"}, "ground_state": {"method": "r²SCAN", "program": "our DFT code", "energy_above_hull_meV_per_atom": 45, "magnetic_order": "none"}, "notes_on_the_results": {"notes": ["By Löwdin's projections, Al1's p orbital along the axis of Vzz holds 0.78 electrons, and the two across it 0.69 each on average; Al2's p orbital along the axis of Vzz holds 0.72 electrons, and the two across it 0.81 each on average; Al4's p orbital along the axis of Vzz holds 0.65 electrons, and the two across it 0.81 each on average. These counts move charge from anions to cations, so they compare only between sites with like neighbours, and to about 0.03 electron. In our tests an imbalance of under 0.2 electron followed the gradient poorly.", "The gradient at Pd1 and Pd2 is what is left of large parts that cancel. In our repeats of gradients over 0.3 × 10²¹ V/m² that passed our other checks, our DFT code's and VASP's sizes differed by over a quarter at 3 of 36 sites of Pd and 12 of 55 of Pt.", "At Sc, Pd1 and Pd2, a coarser mesh of k-points may change the gradient by up to a quarter, or by 0.04 × 10²¹ V/m² where it is small."]}, "run_times": {"this_property": ["Our DFT code, r²SCAN single point with electric field gradients, 2 runs (28 atoms): 23 s (216 k-points) and 23 s (120 k-points) on 16 vCPUs (Intel Xeon).", "Our DFT code, r²SCAN single point (28 atoms, 192 k-points): 66 s on 16 vCPUs (Intel Xeon).", "Together these used 30 vCPU-minutes."]}}